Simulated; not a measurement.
{"formula": "PtS2", "space_group": "Pbca", "property": "orbital make-up of the electronic states", "method": {"name": "r²SCAN+rVV10, with Löwdin's projections of the states", "program": "our DFT code", "known_error": "In our tests on 61 crystals, our DFT code and VASP agreed within 0.05 eV on a centre and 1 point on a share nine times in ten, but another choice of orbitals often changes a share by 10 to 60% of itself, and typically moves a centre by 0.1 eV, or by 0.3 for an early metal's d and 0.7 for a metal's p."}, "notes": ["Our DFT code projects the states on free atoms' orbitals, made orthogonal by Löwdin's method, and our own script averages over energy, so counts and shares are approximate.", "A shell's centre is the mean energy of the middle 80% of its filled states, over all its element's atoms, and its marks are the means around their 10% and 90% points. Its count includes its share of the bonds, so a formally empty shell has one too.", "Energies are from the valence-band top, and states are counted down to −12 eV, or −17 for S 3p. A shell may have gaps between its marks, so its centre is a mean and needn't be a level. Weight in a distant band can pull a mark far out, and the centre too.", "The shares of the highest filled and the lowest empty state are means over any states that are degenerate with them. Those within 0.3 eV can differ, since a flatter band nearby can outweigh that state.", "The rest of the states lies in shells that aren't named, such as most elements' outer s, or in no orbital, as between the atoms. Most metals' empty p shells aren't projected on, so their neighbours' counts and shares take in part of that weight.", "These states are calculated without spin–orbit coupling, which would split Pt 5d.", "The remaining notes are on the crystal's structure and ground state.", "The gap in r²SCAN+rVV10 is typically 20 to 30% too narrow, by our tests."], "values": {"filled_shells": {"Pt 5d": {"electrons_per_atom": 8.6, "centre_eV": -3.39, "lower_mark_eV": -6.6, "upper_mark_eV": -1.6}, "S 3p": {"electrons_per_atom": 4.2, "centre_eV": -4.98, "lower_mark_eV": -8.5, "upper_mark_eV": -1.5}}, "shares_within_0.3_eV_of_the_valence_band_top_percent": {"S 3p": 50, "Pt 5d": 37, "the rest": 13}, "shares_within_0.3_eV_of_the_conduction_band_bottom_percent": {"S 3p": 52, "Pt 5d": 31, "the rest": 17}, "shares_of_the_highest_filled_state_percent": {"S 3p": 46, "Pt 5d": 41, "the rest": 13}, "shares_of_the_lowest_empty_state_percent": {"S 3p": 42, "Pt 5d": 38, "the rest": 20}}, "structure": {"cell": {"a": 5.435, "b": 5.52, "c": 7.985}, "sites": [["Pt", "4a", 0, 0, 0], ["S", "8c", 0.1072, 0.113, 0.4206]], "relaxed_in": "r²SCAN+rVV10", "starting_structure": "a calculated one from the Alexandria database"}, "ground_state": {"method": "r²SCAN+rVV10", "program": "our DFT code", "energy_above_hull_meV_per_atom": 76, "magnetic_order": "none"}, "notes_on_the_results": {"notes": ["The remaining notes are on the crystal's structure and ground state.", "The crystal lies 76 meV per atom above another structure of this formula, a measured one (COD 1541044) in space group P-3m1."]}, "run_times": {"this_property": ["Our DFT code, r²SCAN+rVV10 single point with density of states (12 atoms, 100 k-points, 700-point k-mesh for the density of states): 19 s on 16 vCPUs (AMD EPYC)."]}}